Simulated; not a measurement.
{"material": "amorphous Sn₇₈Zn₂₂ oxide", "family": "amorphous oxide semiconductors", "design": {"base": "Sn", "second": "Zn", "second_percent": 22, "third": null, "third_percent": 0, "fourth": null, "fourth_percent": 0}, "nominal_atomic_percent": {"O": 64.03, "Sn": 28.06, "Zn": 7.91}, "method": "One cell of this glass, which learned potentials quenched from the melt and DFT then relaxed. One cell's values scatter about the glass's. Springs kept the hot anions from pairing. So fast a quench leaves more disorder than a real glass has, and the composition may really crystallise or unmix. VASP then calculated the cells in r²SCAN+rVV10 at one k-point, without spin. A cell counts as relaxed if no force is over 0.15 eV/Å. A learned potential proposes how the ions follow a strain or a field, and directions in which it slides are pinned. That can leave one cell's modulus a fifth too high. The moduli are Voigt's averages, an upper bound. Neighbours are counted within 1.32 times the cation's usual distance to its three nearest anions, and their means are over the cations. The mean bond length averages each kind of bond's median. The formation energy is from the elements' crystals and molecules, whose runs had their own cutoff and k-meshes, with no correction. The electrons' responses are plain r²SCAN's. The spectrum is of independent electrons on a finer mesh, with the empty bands raised by HSE06's shift. Tauc's line is fitted where α is 30,000 to 200,000 per cm, and no gap is given where it ends well below the cells' lowest transitions. The index is at 633 nm, from ε∞ in a finite field, with that spectrum's dispersion.", "check_against_measurements": {"summary": "Against measurements on dense films and bulk glasses of oxides and oxynitrides, this method's mean error, and its root-mean-square error in a change, were: density 1% low and 5% (45 cases); Young's modulus 18% low and 21% (29 cases); index 1% high and 3% (34 cases); dielectric constant κ 3% low and 37% (76 cases); Tauc gap 13% low and 23% (31 cases, and 1 with no value). Over amorphous materials of all sorts, they were 1% high and 2% for 50 bond lengths, and 1% high and 13% for 53 coordination numbers. No formation energy or thermal conductivity was compared.", "properties": {"density": {"bar": "met", "least_change_taken_as_resolved": "12%"}, "Young's modulus": {"bar": "missed, with an error in a change of 21% (23% among films), against a bar of 11% and 64% for predicting no change", "least_change_taken_as_resolved": "26%"}, "refractive index": {"bar": "missed, with an error in a change of 4.1% among films, against a bar of 3.5% and 19% for predicting no change", "least_change_taken_as_resolved": "7%"}, "dielectric constant κ": {"bar": "missed, with an error in a change of 37% (45% among films), against a bar of 15% and 90% for predicting no change", "least_change_taken_as_resolved": "57%"}, "mean bond length": {"bar": "missed, with an error in a change of 2.7% among films, against a bar of 2% and 22% for predicting no change", "least_change_taken_as_resolved": "4%"}, "mean coordination number": {"bar": "missed, with an error in a change of 13% (15% among films), against a bar of 10% and 69% for predicting no change", "least_change_taken_as_resolved": "17%"}}}, "atoms_in_the_cell": {"O": 64, "Sn": 28, "Zn": 8}, "density_g_per_cm3": 6.517, "youngs_modulus_gpa": 129.452, "mean_coordination": 5.556, "mean_bond_length_angstrom": 2.045, "formation_energy_ev_per_atom": -1.733, "bulk_modulus_gpa": 112.114, "shear_modulus_gpa": 49.501, "failures": [], "structure_from_the_learned_potential": {"cubic_cell_side_angstrom": 10.764, "positions_angstrom": {"O": [[4.809, 0.833, 10.679], [10.718, 0.958, 7.824], [7.885, 1.399, 6.557], [8.057, 4.356, 10.139], [2.142, 8.69, 3.345], [0.558, 2.758, 3.039], [0.342, 10.236, 5.573], [9.241, 7.386, 1.078], [4.745, 5.221, 10.131], [10.246, 3.308, 8.725], [6.469, 5.567, 7.457], [9.143, 1.588, 4.196], [7.704, 6.777, 4.011], [0.948, 8.416, 0.849], [7.819, 9.849, 4.204], [2.392, 3.197, 9.193], [3.827, 6.202, 2.492], [3.646, 8.067, 0.347], [1.896, 6.254, 9.933], [2.488, 10.396, 9.052], [10.161, 5.042, 4.374], [5.265, 2.743, 8.75], [2.086, 0.197, 1.032], [0.25, 3.958, 0.324], [5.333, 5.705, 4.995], [2.398, 0.942, 4.213], [6.313, 8.172, 6.272], [3.322, 2.839, 1.246], [10.673, 10.745, 2.724], [0.234, 2.741, 5.755], [8.77, 4.925, 2.084], [3.834, 5.982, 7.537], [8.209, 1.649, 9.306], [8.518, 4.211, 6.991], [10.078, 6.079, 9.065], [5.985, 2.99, 0.636], [7.631, 7.436, 9.269], [8.754, 2.265, 1.619], [6.552, 6.682, 0.842], [5.703, 10.709, 7.818], [10.132, 7.917, 4.37], [10.349, 9.294, 9.582], [0.172, 1.355, 10.651], [4.843, 2.601, 3.62], [8.543, 9.358, 7.109], [6.02, 4.907, 2.689], [5.332, 3.009, 6.072], [3.206, 8.906, 6.108], [6.748, 1.001, 2.965], [2.186, 6.565, 5.179], [4.897, 8.18, 4.102], [6.505, 8.782, 2.121], [3.009, 1.186, 6.963], [2.885, 3.812, 4.872], [8.693, 6.659, 6.521], [5.293, 0.448, 5.178], [4.433, 10.606, 2.402], [4.633, 8.42, 8.478], [8.854, 10.086, 0.966], [0.903, 6.087, 2.408], [6.876, 9.807, 9.91], [0.955, 5.043, 7.206], [7.669, 3.674, 4.431], [0.646, 8.184, 7.066]], "Sn": [[0.21, 10.25, 0.601], [3.771, 6.825, 9.448], [2.323, 7.326, 1.824], [6.7, 8.86, 8.121], [4.981, 1.685, 1.85], [8.159, 5.582, 8.536], [1.296, 8.435, 5.123], [4.125, 3.343, 10.253], [9.448, 2.718, 10.507], [8.666, 0.347, 2.646], [5.798, 9.928, 3.693], [5.759, 6.912, 2.756], [6.336, 1.104, 9.372], [1.187, 4.67, 5.272], [7.317, 5.306, 5.576], [9.796, 6.556, 2.84], [6.989, 4.727, 1.001], [8.308, 8.296, 5.354], [9.457, 2.425, 7.134], [6.746, 1.959, 5.044], [3.737, 1.984, 5.284], [4.295, 7.166, 5.916], [0.918, 4.626, 9.261], [3.757, 10.18, 7.56], [7.646, 8.428, 0.446], [10.423, 9.814, 7.661], [0.436, 1.167, 4.409], [9.417, 3.429, 3.24]], "Zn": [[10.672, 7.427, 10.329], [10.532, 6.522, 7.165], [3.476, 10.034, 0.001], [5.015, 4.291, 7.503], [1.363, 2.472, 1.229], [2.549, 10.44, 2.786], [4.242, 4.534, 3.571], [1.68, 1.428, 8.668]]}}, "structure_relaxed_by_dft": {"cubic_cell_side_angstrom": 10.747, "positions_angstrom": {"O": [[4.8, 0.838, 10.648], [10.704, 0.956, 7.8], [7.857, 1.383, 6.565], [8.046, 4.35, 10.11], [2.147, 8.67, 3.339], [0.55, 2.751, 3.036], [0.342, 10.216, 5.565], [9.227, 7.391, 1.086], [4.75, 5.214, 10.145], [10.238, 3.304, 8.713], [6.453, 5.575, 7.447], [9.119, 1.574, 4.201], [7.692, 6.764, 3.998], [0.954, 8.411, 0.846], [7.804, 9.829, 4.191], [2.392, 3.194, 9.193], [3.818, 6.178, 2.472], [3.661, 8.057, 0.362], [1.908, 6.246, 9.929], [2.457, 10.36, 9.042], [10.137, 5.033, 4.367], [5.264, 2.752, 8.73], [2.077, 0.224, 1.026], [0.255, 3.956, 0.334], [5.316, 5.676, 4.994], [2.394, 0.941, 4.218], [6.299, 8.158, 6.252], [3.326, 2.846, 1.252], [10.655, 10.718, 2.725], [0.219, 2.744, 5.746], [8.763, 4.912, 2.061], [3.828, 5.981, 7.54], [8.198, 1.663, 9.28], [8.504, 4.202, 6.974], [10.068, 6.068, 9.055], [5.991, 2.976, 0.637], [7.626, 7.437, 9.245], [8.747, 2.248, 1.619], [6.538, 6.68, 0.814], [5.683, 10.699, 7.789], [10.121, 7.912, 4.359], [10.313, 9.279, 9.572], [0.172, 1.35, 10.604], [4.825, 2.592, 3.611], [8.534, 9.341, 7.097], [6.022, 4.901, 2.682], [5.338, 2.991, 6.069], [3.202, 8.895, 6.096], [6.735, 0.999, 2.948], [2.19, 6.548, 5.172], [4.887, 8.151, 4.087], [6.497, 8.771, 2.109], [3.003, 1.196, 6.967], [2.879, 3.804, 4.879], [8.692, 6.646, 6.51], [5.282, 0.434, 5.165], [4.415, 10.584, 2.384], [4.632, 8.415, 8.481], [8.835, 10.076, 0.958], [0.899, 6.074, 2.41], [6.872, 9.812, 9.884], [0.971, 5.032, 7.203], [7.656, 3.658, 4.423], [0.668, 8.173, 7.068]], "Sn": [[0.205, 10.241, 0.599], [3.783, 6.818, 9.449], [2.317, 7.309, 1.819], [6.689, 8.853, 8.098], [4.975, 1.682, 1.846], [8.148, 5.581, 8.512], [1.3, 8.421, 5.117], [4.127, 3.334, 10.239], [9.436, 2.719, 10.495], [8.65, 0.337, 2.647], [5.777, 9.902, 3.677], [5.741, 6.898, 2.731], [6.328, 1.108, 9.334], [1.178, 4.656, 5.269], [7.299, 5.293, 5.564], [9.772, 6.543, 2.836], [6.974, 4.726, 0.985], [8.296, 8.28, 5.343], [9.433, 2.416, 7.133], [6.741, 1.937, 5.036], [3.734, 1.983, 5.284], [4.278, 7.143, 5.899], [0.919, 4.624, 9.254], [3.736, 10.169, 7.552], [7.637, 8.425, 0.431], [10.414, 9.796, 7.655], [0.433, 1.165, 4.414], [9.393, 3.421, 3.238]], "Zn": [[10.659, 7.416, 10.313], [10.532, 6.515, 7.155], [3.474, 10.02, 0.018], [4.997, 4.294, 7.48], [1.373, 2.471, 1.231], [2.526, 10.429, 2.782], [4.221, 4.518, 3.551], [1.651, 1.426, 8.703]]}}, "run_times": ["melt and quench on the learned potential PET-MAD-S 1.6 (with VASP's single points, to correct its pressure), 3 runs (100 atoms): 3,856 to 4,273 s each on 16 vCPUs (AMD EPYC).", "r²SCAN+rVV10 relaxation in VASP, 6 runs (100 atoms): 512 to 1,355 s each on 16 vCPUs (AMD EPYC, Intel Xeon).", "r²SCAN response to a field in VASP, 4 runs (100 atoms): 1,946 to 3,495 s each on 16 vCPUs (AMD EPYC, Intel Xeon).", "r²SCAN+rVV10 force constants in VASP, 4 runs (100 atoms): 1,531 to 1,883 s each on 16 vCPUs (AMD EPYC, Intel Xeon).", "r²SCAN+rVV10 elastic constants in VASP, 6 runs (100 atoms): 2,064 to 4,197 s each on 16 vCPUs (AMD EPYC, Intel Xeon).", "HSE06 levels in VASP, 4 runs (100 atoms): 194 to 357 s each on 16 vCPUs (AMD EPYC, Intel Xeon).", "r²SCAN optical spectrum in VASP, 4 runs (100 atoms): 1,390 to 2,621 s each on 16 vCPUs (AMD EPYC, Intel Xeon).", "melt and quench on the learned potential PET-MAD-S 1.6, 3 runs (100 atoms): 2,431 to 4,134 s each on 16 vCPUs (Intel Xeon)."]}